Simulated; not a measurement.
{"material": "amorphous Hf₀.₉Er₀.₁O₁.₉₅ on 4H-SiC", "family": "amorphous insulators on GaN and silicon carbide", "design": {"channel": "4H-SiC", "host": "Hf", "guest": "Er", "share": 0.1, "nitrogen": 0}, "what": "one periodic stack of amorphous Hf₀.₉Er₀.₁O₁.₉₅ and 4H-SiC(0001), with two interfaces", "formula": "Er4Hf31C120H24O80Si120", "method": "Quenched from the melt with the learned potential PET-MAD, and partly relaxed in r²SCAN (our DFT code) with the channel's inner planes held. The barriers use this stack's line-up, HSE06 edges for the channel, and dielectric-dependent PBE0 edges for the vibrating glass. The channel is two mirrored halves, whose backs are capped with hydrogen and face each other across a gap.", "check_against_measurements": {"summary": "Barriers for holes were compared with 18 photoemission values from three groups, mostly of simple oxides on GaN. A change of insulator within one group's values was 0.63 eV off, against 1.03 eV for predicting no change, but among the metal oxides alone it was hardly better than predicting no change. Barriers for electrons failed the same check (1.6 eV off, no better than no change), and oxynitrides, the interface's own dipole and the other properties are unchecked.", "properties": {"barrier for holes": {"bar": "missed, with an error in a change of 0.63 eV, where 0.5 was allowed and predicting no change gives 1.03", "least_change_taken_as_resolved": "0.65 eV"}}, "failed": {"barrier for electrons": "an error in a change of 1.63 eV, against a bar of 0.50 and 1.60 for predicting no change"}}, "known_limit": "Against 12 measured cases on GaN and SiC, ten of this method's conduction edges were within about 0.8 eV, as often high as low. MgO's was about 3 eV too low, and that of an oxide of Al and Ti 1.5 eV too high. So a change in the barrier for electrons between insulators was no better than predicting none. Where our DFT code holds a lanthanide's 4f shell in the core, it uses pslibrary's PAW files with an added f projector. That projector was set by agreement with VASP, so a repeat in VASP isn't wholly independent.", "caveats": ["The learned potential treated Er as Y. DFT has Er with its 4f shell in the core, so the edges leave out any 4f levels.", "By our own rule, a cell is partly crystallised if its cations' strongest Bragg peak is over half a perfect crystal's. Glassy ones have 0.15 to 0.4 of it, and some lie between.", "The hybrid's gaps of these glasses can miss those of real films by about 2 eV either way. Silica's is 9.9 eV against a measured 8.9 (Afanas'ev and Stesmans, 2000), and MgO's barriers on GaN are 2.3 eV for holes and 0.1 for electrons, against a measured 1.2 and 2.8 (Supardan and colleagues, 2019)."], "against_photoemission": "This very pair wasn't compared. In the check's HfO₂ on 4H-SiC, the insulator's conduction edge over the channel's valence edge is 0.23 eV above one group's measured value, and the barrier for holes is 0.57 eV above one group's measured value. This design may miss by another amount.", "quench_ps": 13.8, "partly_crystallised": false, "strongest_bragg_peak_of_the_cations": 0.248, "barriers_ev": {"electrons": 0.542, "holes": 2.398}, "r2scan_gap_at_one_k_point_ev": 2.799, "largest_force_left_ev_angstrom": 0.064, "structure_from_learned_potential": {"lattice_angstrom": [[9.228, 5.328, 0.0], [-9.228, 5.328, 0.0], [0.0, 0.0, 45.095]], "sites_fractional": [["Si", 0.9983, 0.5017, 0.6071], ["Si", 0.1695, 0.8338, 0.6077], ["Si", 0.004, 0.0024, 0.6071], ["Si", 0.1691, 0.3416, 0.6101], ["Si", 0.3356, 0.6696, 0.6085], ["Si", 0.3322, 0.1681, 0.6078], ["Si", 0.5032, 0.5009, 0.6079], ["Si", 0.67, 0.8371, 0.6071], ["Si", 0.5006, 0.0025, 0.6079], ["Si", 0.6626, 0.3333, 0.6093], ["Si", 0.836, 0.6671, 0.609], ["Si", 0.836, 0.1703, 0.6075], ["C", 0.1691, 0.6676, 0.5938], ["C", 0.3336, 0.0015, 0.5941], ["C", 0.1676, 0.1722, 0.5946], ["C", 0.3371, 0.5037, 0.5947], ["C", 0.502, 0.8353, 0.5941], ["C", 0.499, 0.3342, 0.5935], ["C", 0.67, 0.6692, 0.5949], ["C", 0.8354, 0.0018, 0.5934], ["C", 0.6675, 0.1692, 0.5945], ["C", 0.8303, 0.5, 0.5942], ["C", 0.0016, 0.8331, 0.5943], ["C", 0.0021, 0.3366, 0.5941], ["Si", 0.1673, 0.6668, 0.552], ["Si", 0.3333, 0.0002, 0.5521], ["Si", 0.1669, 0.1683, 0.5524], ["Si", 0.3337, 0.5003, 0.5524], ["Si", 0.5002, 0.8335, 0.552], ["Si", 0.4998, 0.3335, 0.552], ["Si", 0.6674, 0.6669, 0.5522], ["Si", 0.8335, 0.0002, 0.5518], ["Si", 0.6668, 0.1674, 0.5523], ["Si", 0.8323, 0.4998, 0.5522], ["Si", 0.0001, 0.8328, 0.5521], ["Si", 0.0006, 0.3338, 0.5522], ["C", 0.1667, 0.5, 0.538], ["C", 0.3333, 0.8333, 0.538], ["C", 0.1667, 1.0, 0.538], ["C", 0.3333, 0.3333, 0.538], ["C", 0.5, 0.6667, 0.538], ["C", 0.5, 0.1667, 0.538], ["C", 0.6667, 0.5, 0.538], ["C", 0.8333, 0.8333, 0.538], ["C", 0.6667, 1.0, 0.538], ["C", 0.8333, 0.3333, 0.538], ["C", 0.0, 0.6667, 0.538], ["C", 0.0, 0.1667, 0.538], ["Si", 0.1667, 0.5, 0.496], ["Si", 0.3333, 0.8333, 0.496], ["Si", 0.1667, 1.0, 0.496], ["Si", 0.3333, 0.3333, 0.496], ["Si", 0.5, 0.6667, 0.496], ["Si", 0.5, 0.1667, 0.496], ["Si", 0.6667, 0.5, 0.496], ["Si", 0.8333, 0.8333, 0.496], ["Si", 0.6667, 1.0, 0.496], ["Si", 0.8333, 0.3333, 0.496], ["Si", 0.0, 0.6667, 0.496], ["Si", 0.0, 0.1667, 0.496], ["C", 0.1667, 0.6667, 0.482], ["C", 0.3333, 0.0, 0.482], ["C", 0.1667, 0.1667, 0.482], ["C", 0.3333, 0.5, 0.482], ["C", 0.5, 0.8333, 0.482], ["C", 0.5, 0.3333, 0.482], ["C", 0.6667, 0.6667, 0.482], ["C", 0.8333, 0.0, 0.482], ["C", 0.6667, 0.1667, 0.482], ["C", 0.8333, 0.5, 0.482], ["C", 0.0, 0.8333, 0.482], ["C", 0.0, 0.3333, 0.482], ["Si", 0.1667, 0.6667, 0.4402], ["Si", 0.3333, 0.0, 0.4402], ["Si", 0.1667, 0.1667, 0.4402], ["Si", 0.3333, 0.5, 0.4402], ["Si", 0.5, 0.8333, 0.4402], ["Si", 0.5, 0.3333, 0.4402], ["Si", 0.6667, 0.6667, 0.4402], ["Si", 0.8333, 0.0, 0.4402], ["Si", 0.6667, 0.1667, 0.4402], ["Si", 0.8333, 0.5, 0.4402], ["Si", 0.0, 0.8333, 0.4402], ["Si", 0.0, 0.3333, 0.4402], ["C", 1.0, 0.5, 0.4264], ["C", 0.1667, 0.8333, 0.4264], ["C", 0.0, 0.0, 0.4264], ["C", 0.1667, 0.3333, 0.4264], ["C", 0.3333, 0.6667, 0.4264], ["C", 0.3333, 0.1667, 0.4264], ["C", 0.5, 0.5, 0.4264], ["C", 0.6667, 0.8333, 0.4264], ["C", 0.5, 1.0, 0.4264], ["C", 0.6667, 0.3333, 0.4264], ["C", 0.8333, 0.6667, 0.4264], ["C", 0.8333, 0.1667, 0.4264], ["Si", 1.0, 0.5, 0.3844], ["Si", 0.1667, 0.8333, 0.3844], ["Si", 0.0, 0.0, 0.3844], ["Si", 0.1667, 0.3333, 0.3844], ["Si", 0.3333, 0.6667, 0.3844], ["Si", 0.3333, 0.1667, 0.3844], ["Si", 0.5, 0.5, 0.3844], ["Si", 0.6667, 0.8333, 0.3844], ["Si", 0.5, 1.0, 0.3844], ["Si", 0.6667, 0.3333, 0.3844], ["Si", 0.8333, 0.6667, 0.3844], ["Si", 0.8333, 0.1667, 0.3844], ["C", 0.1667, 0.6667, 0.3704], ["C", 0.3333, 0.0, 0.3704], ["C", 0.1667, 0.1667, 0.3704], ["C", 0.3333, 0.5, 0.3704], ["C", 0.5, 0.8333, 0.3704], ["C", 0.5, 0.3333, 0.3704], ["C", 0.6667, 0.6667, 0.3704], ["C", 0.8333, 0.0, 0.3704], ["C", 0.6667, 0.1667, 0.3704], ["C", 0.8333, 0.5, 0.3704], ["C", 0.0, 0.8333, 0.3704], ["C", 0.0, 0.3333, 0.3704], ["H", 0.1667, 0.6667, 0.3466], ["H", 0.3333, 0.0, 0.3466], ["H", 0.1667, 0.1667, 0.3466], ["H", 0.3333, 0.5, 0.3466], ["H", 0.5, 0.8333, 0.3466], ["H", 0.5, 0.3333, 0.3466], ["H", 0.6667, 0.6667, 0.3466], ["H", 0.8333, 0.0, 0.3466], ["H", 0.6667, 0.1667, 0.3466], ["H", 0.8333, 0.5, 0.3466], ["H", 0.0, 0.8333, 0.3466], ["H", 0.0, 0.3333, 0.3466], ["Si", 0.9998, 0.5022, 0.0004], ["Si", 0.1627, 0.8328, 0.9997], ["Si", 0.0012, 0.0015, 0.9995], ["Si", 0.1679, 0.3347, 0.9994], ["Si", 0.3337, 0.669, 0.9986], ["Si", 0.331, 0.1675, 0.9985], ["Si", 0.4983, 0.503, 0.9995], ["Si", 0.667, 0.8332, 0.9993], ["Si", 0.4946, 0.998, 0.0007], ["Si", 0.665, 0.3334, 0.0014], ["Si", 0.8303, 0.6664, 0.9996], ["Si", 0.8288, 0.1658, 0.0006], ["C", 0.1666, 0.6682, 0.0136], ["C", 0.3295, 0.0002, 0.0136], ["C", 0.1656, 0.1665, 0.0138], ["C", 0.3325, 0.5019, 0.0137], ["C", 0.5014, 0.8345, 0.0134], ["C", 0.498, 0.3343, 0.0131], ["C", 0.666, 0.6676, 0.0138], ["C", 0.8335, 0.0007, 0.0132], ["C", 0.6634, 0.1661, 0.0145], ["C", 0.8315, 0.5012, 0.0141], ["C", 0.9961, 0.8329, 0.0135], ["C", 0.9982, 0.333, 0.013], ["Si", 0.167, 0.6671, 0.0555], ["Si", 0.3324, 0.0, 0.0555], ["Si", 0.1665, 0.1664, 0.0555], ["Si", 0.3332, 0.5005, 0.0554], ["Si", 0.5003, 0.8332, 0.0555], ["Si", 0.4992, 0.3334, 0.0555], ["Si", 0.6666, 0.667, 0.0557], ["Si", 0.8335, 0.0, 0.0556], ["Si", 0.6661, 0.1665, 0.0562], ["Si", 0.833, 0.5006, 0.056], ["Si", 0.9992, 0.8333, 0.0556], ["Si", 0.9999, 0.3333, 0.0554], ["C", 0.1667, 0.5, 0.0697], ["C", 0.3333, 0.8333, 0.0697], ["C", 0.1667, 1.0, 0.0697], ["C", 0.3333, 0.3333, 0.0697], ["C", 0.5, 0.6667, 0.0697], ["C", 0.5, 0.1667, 0.0697], ["C", 0.6667, 0.5, 0.0697], ["C", 0.8333, 0.8333, 0.0697], ["C", 0.6667, 1.0, 0.0697], ["C", 0.8333, 0.3333, 0.0697], ["C", 0.0, 0.6667, 0.0697], ["C", 0.0, 0.1667, 0.0697], ["Si", 0.1667, 0.5, 0.1117], ["Si", 0.3333, 0.8333, 0.1117], ["Si", 0.1667, 1.0, 0.1117], ["Si", 0.3333, 0.3333, 0.1117], ["Si", 0.5, 0.6667, 0.1117], ["Si", 0.5, 0.1667, 0.1117], ["Si", 0.6667, 0.5, 0.1117], ["Si", 0.8333, 0.8333, 0.1117], ["Si", 0.6667, 1.0, 0.1117], ["Si", 0.8333, 0.3333, 0.1117], ["Si", 0.0, 0.6667, 0.1117], ["Si", 0.0, 0.1667, 0.1117], ["C", 0.1667, 0.6667, 0.1257], ["C", 0.3333, 0.0, 0.1257], ["C", 0.1667, 0.1667, 0.1257], ["C", 0.3333, 0.5, 0.1257], ["C", 0.5, 0.8333, 0.1257], ["C", 0.5, 0.3333, 0.1257], ["C", 0.6667, 0.6667, 0.1257], ["C", 0.8333, 0.0, 0.1257], ["C", 0.6667, 0.1667, 0.1257], ["C", 0.8333, 0.5, 0.1257], ["C", 0.0, 0.8333, 0.1257], ["C", 0.0, 0.3333, 0.1257], ["Si", 0.1667, 0.6667, 0.1675], ["Si", 0.3333, 0.0, 0.1675], ["Si", 0.1667, 0.1667, 0.1675], ["Si", 0.3333, 0.5, 0.1675], ["Si", 0.5, 0.8333, 0.1675], ["Si", 0.5, 0.3333, 0.1675], ["Si", 0.6667, 0.6667, 0.1675], ["Si", 0.8333, 0.0, 0.1675], ["Si", 0.6667, 0.1667, 0.1675], ["Si", 0.8333, 0.5, 0.1675], ["Si", 0.0, 0.8333, 0.1675], ["Si", 0.0, 0.3333, 0.1675], ["C", 1.0, 0.5, 0.1813], ["C", 0.1667, 0.8333, 0.1813], ["C", 0.0, 0.0, 0.1813], ["C", 0.1667, 0.3333, 0.1813], ["C", 0.3333, 0.6667, 0.1813], ["C", 0.3333, 0.1667, 0.1813], ["C", 0.5, 0.5, 0.1813], ["C", 0.6667, 0.8333, 0.1813], ["C", 0.5, 1.0, 0.1813], ["C", 0.6667, 0.3333, 0.1813], ["C", 0.8333, 0.6667, 0.1813], ["C", 0.8333, 0.1667, 0.1813], ["Si", 1.0, 0.5, 0.2233], ["Si", 0.1667, 0.8333, 0.2233], ["Si", 0.0, 0.0, 0.2233], ["Si", 0.1667, 0.3333, 0.2233], ["Si", 0.3333, 0.6667, 0.2233], ["Si", 0.3333, 0.1667, 0.2233], ["Si", 0.5, 0.5, 0.2233], ["Si", 0.6667, 0.8333, 0.2233], ["Si", 0.5, 1.0, 0.2233], ["Si", 0.6667, 0.3333, 0.2233], ["Si", 0.8333, 0.6667, 0.2233], ["Si", 0.8333, 0.1667, 0.2233], ["C", 0.1667, 0.6667, 0.2373], ["C", 0.3333, 0.0, 0.2373], ["C", 0.1667, 0.1667, 0.2373], ["C", 0.3333, 0.5, 0.2373], ["C", 0.5, 0.8333, 0.2373], ["C", 0.5, 0.3333, 0.2373], ["C", 0.6667, 0.6667, 0.2373], ["C", 0.8333, 0.0, 0.2373], ["C", 0.6667, 0.1667, 0.2373], ["C", 0.8333, 0.5, 0.2373], ["C", 0.0, 0.8333, 0.2373], ["C", 0.0, 0.3333, 0.2373], ["H", 0.1667, 0.6667, 0.2611], ["H", 0.3333, 0.0, 0.2611], ["H", 0.1667, 0.1667, 0.2611], ["H", 0.3333, 0.5, 0.2611], ["H", 0.5, 0.8333, 0.2611], ["H", 0.5, 0.3333, 0.2611], ["H", 0.6667, 0.6667, 0.2611], ["H", 0.8333, 0.0, 0.2611], ["H", 0.6667, 0.1667, 0.2611], ["H", 0.8333, 0.5, 0.2611], ["H", 0.0, 0.8333, 0.2611], ["H", 0.0, 0.3333, 0.2611], ["O", 0.0856, 0.0805, 0.7629], ["Hf", 0.4053, 0.8435, 0.8257], ["O", 0.1984, 0.3245, 0.8011], ["O", 0.6888, 0.0114, 0.6942], ["Hf", 0.2329, 0.9467, 0.8694], ["O", 0.8243, 0.659, 0.9618], ["O", 0.5106, 0.5214, 0.9635], ["Hf", 0.0453, 0.4884, 0.7361], ["O", 0.6769, 0.8422, 0.645], ["O", 0.0029, 0.0007, 0.6432], ["O", 0.4771, 0.3548, 0.7546], ["O", 0.5564, 0.7459, 0.7444], ["Er", 0.1117, 0.4751, 0.8189], ["O", 0.1456, 0.8336, 0.9639], ["Hf", 0.5218, 0.3278, 0.882], ["O", 0.0135, 0.8444, 0.8622], ["O", 0.0144, 0.2962, 0.7518], ["Hf", 0.5264, 0.6459, 0.857], ["O", 0.3493, 0.1574, 0.8567], ["O", 0.1131, 0.5678, 0.6938], ["O", 0.7377, 0.6962, 0.8583], ["O", 0.8041, 0.147, 0.9638], ["Hf", 0.3768, 0.7501, 0.7504], ["Hf", 0.6885, 0.1483, 0.7922], ["O", 0.4907, 0.006, 0.9644], ["O", 0.2228, 0.8506, 0.8263], ["O", 0.3425, 0.6832, 0.9633], ["Hf", 0.3076, 0.9837, 0.7167], ["O", 0.6392, 0.3286, 0.645], ["O", 0.6571, 0.9967, 0.9156], ["O", 0.7923, 0.0436, 0.7662], ["Hf", 0.2179, 0.2241, 0.9322], ["O", 0.3403, 0.3732, 0.694], ["O", 0.9356, 0.6478, 0.9074], ["O", 0.1495, 0.3619, 0.8583], ["O", 0.1991, 0.6342, 0.78], ["Hf", 0.811, 0.1546, 0.7271], ["O", 0.3509, 0.6389, 0.8357], ["O", 0.836, 0.8439, 0.914], ["O", 0.5143, 0.881, 0.7872], ["O", 0.2684, 0.5378, 0.7307], ["Er", 0.3241, 0.7203, 0.9184], ["O", 0.1541, 0.5117, 0.9109], ["O", 0.2805, 0.8979, 0.7559], ["O", 0.9975, 0.5013, 0.8585], ["O", 0.3559, 0.3368, 0.9006], ["O", 0.8938, 0.2581, 0.8074], ["Hf", 0.9891, 0.1362, 0.7927], ["Hf", 0.8633, 0.0216, 0.6678], ["O", 0.6298, 0.1447, 0.7487], ["Hf", 0.0101, 0.3538, 0.8902], ["O", 0.8285, 0.9355, 0.8114], ["Hf", 0.9999, 0.949, 0.7245], ["Hf", 0.0449, 0.8494, 0.9287], ["O", 0.1797, 0.3721, 0.6458], ["O", 0.3328, 0.1708, 0.6439], ["O", 0.95, 0.5835, 0.7541], ["O", 0.474, 0.4346, 0.8438], ["Hf", 0.2805, 0.5138, 0.6797], ["O", 0.6728, 0.3284, 0.9641], ["Hf", 0.6718, 0.651, 0.6767], ["Er", 0.263, 0.3085, 0.7415], ["O", 0.5763, 0.079, 0.83], ["Hf", 0.7019, 0.8081, 0.7753], ["O", 0.165, 0.8227, 0.6443], ["Hf", 0.5103, 0.8607, 0.6729], ["Hf", 0.6329, 0.0433, 0.8716], ["O", 0.8398, 0.3499, 0.7182], ["Hf", 0.6322, 0.1505, 0.9377], ["Hf", 0.8966, 0.6187, 0.8619], ["O", 0.8787, 0.8106, 0.7581], ["O", 0.9876, 0.5061, 0.9646], ["O", 0.0656, 0.086, 0.8337], ["O", 0.8438, 0.1639, 0.6434], ["O", 0.9635, 0.1107, 0.7065], ["O", 0.8826, 0.6221, 0.8157], ["O", 0.3267, 0.1737, 0.9624], ["O", 0.6839, 0.8319, 0.9624], ["O", 0.1563, 0.0378, 0.907], ["Hf", 0.8399, 0.4899, 0.9368], ["O", 0.2131, 0.1015, 0.7166], ["O", 0.6522, 0.4836, 0.7], ["Hf", 0.8456, 0.0161, 0.9344], ["O", 0.5055, 0.6612, 0.9011], ["O", 0.8446, 0.1002, 0.869], ["O", 0.4074, 0.8947, 0.8706], ["O", 0.5181, 0.5026, 0.6449], ["O", 0.0017, 0.0019, 0.9618], ["Hf", 0.6673, 0.4856, 0.8129], ["Hf", 0.6395, 0.6516, 0.9326], ["O", 0.4913, 0.1868, 0.7054], ["O", 0.498, 0.6699, 0.6873], ["O", 0.6773, 0.3373, 0.7871], ["O", 0.6198, 0.8626, 0.8516], ["O", 0.7018, 0.4238, 0.8543], ["O", 0.6149, 0.634, 0.8015], ["O", 0.383, 0.8407, 0.7076], ["O", 0.8395, 0.667, 0.6469], ["O", 0.992, 0.516, 0.6426], ["O", 0.0903, 0.8305, 0.7057], ["Er", 0.0619, 0.7632, 0.7821], ["O", 0.1777, 0.3315, 0.9639], ["Hf", 0.0277, 0.6733, 0.6703], ["Hf", 0.6327, 0.3376, 0.7366], ["Hf", 0.2494, 0.2719, 0.8407], ["O", 0.0149, 0.1908, 0.9163], ["O", 0.8221, 0.3202, 0.9133], ["O", 0.3448, 0.6785, 0.6455], ["O", 0.2032, 0.8309, 0.9064], ["Hf", 0.4755, 0.3085, 0.6719], ["O", 0.4952, 0.9899, 0.6439], ["Hf", 0.8685, 0.9284, 0.8538], ["O", 0.8292, 0.8345, 0.6943], ["O", 0.5463, 0.1611, 0.8976], ["O", 0.6512, 0.4808, 0.9139]]}, "structure_after_r2scan": {"lattice_angstrom": [[9.228, 5.328, 0.0], [-9.228, 5.328, 0.0], [0.0, 0.0, 45.095]], "sites_fractional": [["Si", 0.9979, 0.4996, 0.607], ["Si", 0.1679, 0.8316, 0.6077], ["Si", 0.003, 0.0005, 0.607], ["Si", 0.168, 0.3384, 0.6094], ["Si", 0.3338, 0.6664, 0.608], ["Si", 0.3316, 0.1659, 0.6078], ["Si", 0.5019, 0.4978, 0.6077], ["Si", 0.6687, 0.8345, 0.6068], ["Si", 0.4996, 0.9999, 0.6077], ["Si", 0.6622, 0.3308, 0.609], ["Si", 0.8353, 0.665, 0.6085], ["Si", 0.8348, 0.168, 0.6074], ["C", 0.1679, 0.6659, 0.5937], ["C", 0.3326, 0.9993, 0.5942], ["C", 0.167, 0.1698, 0.5945], ["C", 0.3361, 0.5013, 0.5945], ["C", 0.5008, 0.8329, 0.594], ["C", 0.4983, 0.3318, 0.5934], ["C", 0.6689, 0.6669, 0.5947], ["C", 0.8345, 0.9998, 0.5934], ["C", 0.6666, 0.1667, 0.5944], ["C", 0.8301, 0.4979, 0.5941], ["C", 0.001, 0.8318, 0.5942], ["C", 0.001, 0.3345, 0.5941], ["Si", 0.1671, 0.6665, 0.552], ["Si", 0.333, 0.9998, 0.5521], ["Si", 0.1668, 0.1678, 0.5523], ["Si", 0.3336, 0.4999, 0.5523], ["Si", 0.5001, 0.8331, 0.5519], ["Si", 0.4995, 0.3329, 0.5519], ["Si", 0.6672, 0.6665, 0.5521], ["Si", 0.8334, 0.9999, 0.5517], ["Si", 0.6666, 0.167, 0.5523], ["Si", 0.8322, 0.4993, 0.5522], ["Si", 0.0, 0.8326, 0.5521], ["Si", 0.0003, 0.3335, 0.5521], ["C", 0.1667, 0.5, 0.538], ["C", 0.3333, 0.8333, 0.538], ["C", 0.1667, 1.0, 0.538], ["C", 0.3333, 0.3333, 0.538], ["C", 0.5, 0.6667, 0.538], ["C", 0.5, 0.1667, 0.538], ["C", 0.6667, 0.5, 0.538], ["C", 0.8333, 0.8333, 0.538], ["C", 0.6667, 1.0, 0.538], ["C", 0.8333, 0.3333, 0.538], ["C", 0.0, 0.6667, 0.538], ["C", 0.0, 0.1667, 0.538], ["Si", 0.1667, 0.5, 0.496], ["Si", 0.3333, 0.8333, 0.496], ["Si", 0.1667, 1.0, 0.496], ["Si", 0.3333, 0.3333, 0.496], ["Si", 0.5, 0.6667, 0.496], ["Si", 0.5, 0.1667, 0.496], ["Si", 0.6667, 0.5, 0.496], ["Si", 0.8333, 0.8333, 0.496], ["Si", 0.6667, 1.0, 0.496], ["Si", 0.8333, 0.3333, 0.496], ["Si", 0.0, 0.6667, 0.496], ["Si", 0.0, 0.1667, 0.496], ["C", 0.1667, 0.6667, 0.482], ["C", 0.3333, 0.0, 0.482], ["C", 0.1667, 0.1667, 0.482], ["C", 0.3333, 0.5, 0.482], ["C", 0.5, 0.8333, 0.482], ["C", 0.5, 0.3333, 0.482], ["C", 0.6667, 0.6667, 0.482], ["C", 0.8333, 0.0, 0.482], ["C", 0.6667, 0.1667, 0.482], ["C", 0.8333, 0.5, 0.482], ["C", 0.0, 0.8333, 0.482], ["C", 0.0, 0.3333, 0.482], ["Si", 0.1667, 0.6667, 0.4402], ["Si", 0.3333, 0.0, 0.4402], ["Si", 0.1667, 0.1667, 0.4402], ["Si", 0.3333, 0.5, 0.4402], ["Si", 0.5, 0.8333, 0.4402], ["Si", 0.5, 0.3333, 0.4402], ["Si", 0.6667, 0.6667, 0.4402], ["Si", 0.8333, 0.0, 0.4402], ["Si", 0.6667, 0.1667, 0.4402], ["Si", 0.8333, 0.5, 0.4402], ["Si", 0.0, 0.8333, 0.4402], ["Si", 0.0, 0.3333, 0.4402], ["C", 1.0, 0.5, 0.4264], ["C", 0.1667, 0.8333, 0.4264], ["C", 0.0, 0.0, 0.4264], ["C", 0.1667, 0.3333, 0.4264], ["C", 0.3333, 0.6667, 0.4264], ["C", 0.3333, 0.1667, 0.4264], ["C", 0.5, 0.5, 0.4264], ["C", 0.6667, 0.8333, 0.4264], ["C", 0.5, 1.0, 0.4264], ["C", 0.6667, 0.3333, 0.4264], ["C", 0.8333, 0.6667, 0.4264], ["C", 0.8333, 0.1667, 0.4264], ["Si", 1.0, 0.5, 0.3844], ["Si", 0.1667, 0.8333, 0.3844], ["Si", 0.0, 0.0, 0.3844], ["Si", 0.1667, 0.3333, 0.3844], ["Si", 0.3333, 0.6667, 0.3844], ["Si", 0.3333, 0.1667, 0.3844], ["Si", 0.5, 0.5, 0.3844], ["Si", 0.6667, 0.8333, 0.3844], ["Si", 0.5, 1.0, 0.3844], ["Si", 0.6667, 0.3333, 0.3844], ["Si", 0.8333, 0.6667, 0.3844], ["Si", 0.8333, 0.1667, 0.3844], ["C", 0.1667, 0.6667, 0.3704], ["C", 0.3333, 0.0, 0.3704], ["C", 0.1667, 0.1667, 0.3704], ["C", 0.3333, 0.5, 0.3704], ["C", 0.5, 0.8333, 0.3704], ["C", 0.5, 0.3333, 0.3704], ["C", 0.6667, 0.6667, 0.3704], ["C", 0.8333, 0.0, 0.3704], ["C", 0.6667, 0.1667, 0.3704], ["C", 0.8333, 0.5, 0.3704], ["C", 0.0, 0.8333, 0.3704], ["C", 0.0, 0.3333, 0.3704], ["H", 0.1667, 0.6667, 0.3466], ["H", 0.3333, 0.0, 0.3466], ["H", 0.1667, 0.1667, 0.3466], ["H", 0.3333, 0.5, 0.3466], ["H", 0.5, 0.8333, 0.3466], ["H", 0.5, 0.3333, 0.3466], ["H", 0.6667, 0.6667, 0.3466], ["H", 0.8333, 0.0, 0.3466], ["H", 0.6667, 0.1667, 0.3466], ["H", 0.8333, 0.5, 0.3466], ["H", 0.0, 0.8333, 0.3466], ["H", 0.0, 0.3333, 0.3466], ["Si", 0.001, 0.5013, 0.0003], ["Si", 0.1637, 0.8318, 0.9997], ["Si", 0.0024, 0.0008, 0.9999], ["Si", 0.1685, 0.3336, 0.9994], ["Si", 0.334, 0.6677, 0.9988], ["Si", 0.3321, 0.1665, 0.999], ["Si", 0.4988, 0.5017, 0.9999], ["Si", 0.6679, 0.8325, 0.9995], ["Si", 0.495, 0.9967, 0.0006], ["Si", 0.6655, 0.332, 0.0013], ["Si", 0.8315, 0.6656, 0.9998], ["Si", 0.8301, 0.1647, 0.0006], ["C", 0.1672, 0.6673, 0.0136], ["C", 0.3305, 0.9991, 0.0136], ["C", 0.1666, 0.166, 0.0139], ["C", 0.3328, 0.5008, 0.0137], ["C", 0.5018, 0.8336, 0.0134], ["C", 0.4992, 0.3336, 0.0132], ["C", 0.6669, 0.6668, 0.0139], ["C", 0.8344, 0.9999, 0.0133], ["C", 0.6641, 0.1649, 0.0142], ["C", 0.8323, 0.4999, 0.0139], ["C", 0.9973, 0.8323, 0.0135], ["C", 0.999, 0.3323, 0.013], ["Si", 0.1671, 0.6668, 0.0555], ["Si", 0.3325, 0.9997, 0.0556], ["Si", 0.1666, 0.1663, 0.0556], ["Si", 0.3332, 0.5002, 0.0555], ["Si", 0.5004, 0.8331, 0.0555], ["Si", 0.4995, 0.3332, 0.0555], ["Si", 0.6667, 0.6668, 0.0557], ["Si", 0.8336, 0.9999, 0.0556], ["Si", 0.6661, 0.1662, 0.0561], ["Si", 0.833, 0.5003, 0.0559], ["Si", 0.9993, 0.8331, 0.0557], ["Si", 0.0, 0.3331, 0.0554], ["C", 0.1667, 0.5, 0.0697], ["C", 0.3333, 0.8333, 0.0697], ["C", 0.1667, 1.0, 0.0697], ["C", 0.3333, 0.3333, 0.0697], ["C", 0.5, 0.6667, 0.0697], ["C", 0.5, 0.1667, 0.0697], ["C", 0.6667, 0.5, 0.0697], ["C", 0.8333, 0.8333, 0.0697], ["C", 0.6667, 1.0, 0.0697], ["C", 0.8333, 0.3333, 0.0697], ["C", 0.0, 0.6667, 0.0697], ["C", 0.0, 0.1667, 0.0697], ["Si", 0.1667, 0.5, 0.1117], ["Si", 0.3333, 0.8333, 0.1117], ["Si", 0.1667, 1.0, 0.1117], ["Si", 0.3333, 0.3333, 0.1117], ["Si", 0.5, 0.6667, 0.1117], ["Si", 0.5, 0.1667, 0.1117], ["Si", 0.6667, 0.5, 0.1117], ["Si", 0.8333, 0.8333, 0.1117], ["Si", 0.6667, 1.0, 0.1117], ["Si", 0.8333, 0.3333, 0.1117], ["Si", 0.0, 0.6667, 0.1117], ["Si", 0.0, 0.1667, 0.1117], ["C", 0.1667, 0.6667, 0.1257], ["C", 0.3333, 0.0, 0.1257], ["C", 0.1667, 0.1667, 0.1257], ["C", 0.3333, 0.5, 0.1257], ["C", 0.5, 0.8333, 0.1257], ["C", 0.5, 0.3333, 0.1257], ["C", 0.6667, 0.6667, 0.1257], ["C", 0.8333, 0.0, 0.1257], ["C", 0.6667, 0.1667, 0.1257], ["C", 0.8333, 0.5, 0.1257], ["C", 0.0, 0.8333, 0.1257], ["C", 0.0, 0.3333, 0.1257], ["Si", 0.1667, 0.6667, 0.1675], ["Si", 0.3333, 0.0, 0.1675], ["Si", 0.1667, 0.1667, 0.1675], ["Si", 0.3333, 0.5, 0.1675], ["Si", 0.5, 0.8333, 0.1675], ["Si", 0.5, 0.3333, 0.1675], ["Si", 0.6667, 0.6667, 0.1675], ["Si", 0.8333, 0.0, 0.1675], ["Si", 0.6667, 0.1667, 0.1675], ["Si", 0.8333, 0.5, 0.1675], ["Si", 0.0, 0.8333, 0.1675], ["Si", 0.0, 0.3333, 0.1675], ["C", 1.0, 0.5, 0.1813], ["C", 0.1667, 0.8333, 0.1813], ["C", 0.0, 0.0, 0.1813], ["C", 0.1667, 0.3333, 0.1813], ["C", 0.3333, 0.6667, 0.1813], ["C", 0.3333, 0.1667, 0.1813], ["C", 0.5, 0.5, 0.1813], ["C", 0.6667, 0.8333, 0.1813], ["C", 0.5, 1.0, 0.1813], ["C", 0.6667, 0.3333, 0.1813], ["C", 0.8333, 0.6667, 0.1813], ["C", 0.8333, 0.1667, 0.1813], ["Si", 1.0, 0.5, 0.2233], ["Si", 0.1667, 0.8333, 0.2233], ["Si", 0.0, 0.0, 0.2233], ["Si", 0.1667, 0.3333, 0.2233], ["Si", 0.3333, 0.6667, 0.2233], ["Si", 0.3333, 0.1667, 0.2233], ["Si", 0.5, 0.5, 0.2233], ["Si", 0.6667, 0.8333, 0.2233], ["Si", 0.5, 1.0, 0.2233], ["Si", 0.6667, 0.3333, 0.2233], ["Si", 0.8333, 0.6667, 0.2233], ["Si", 0.8333, 0.1667, 0.2233], ["C", 0.1667, 0.6667, 0.2373], ["C", 0.3333, 0.0, 0.2373], ["C", 0.1667, 0.1667, 0.2373], ["C", 0.3333, 0.5, 0.2373], ["C", 0.5, 0.8333, 0.2373], ["C", 0.5, 0.3333, 0.2373], ["C", 0.6667, 0.6667, 0.2373], ["C", 0.8333, 0.0, 0.2373], ["C", 0.6667, 0.1667, 0.2373], ["C", 0.8333, 0.5, 0.2373], ["C", 0.0, 0.8333, 0.2373], ["C", 0.0, 0.3333, 0.2373], ["H", 0.1667, 0.6667, 0.2611], ["H", 0.3333, 0.0, 0.2611], ["H", 0.1667, 0.1667, 0.2611], ["H", 0.3333, 0.5, 0.2611], ["H", 0.5, 0.8333, 0.2611], ["H", 0.5, 0.3333, 0.2611], ["H", 0.6667, 0.6667, 0.2611], ["H", 0.8333, 0.0, 0.2611], ["H", 0.6667, 0.1667, 0.2611], ["H", 0.8333, 0.5, 0.2611], ["H", 0.0, 0.8333, 0.2611], ["H", 0.0, 0.3333, 0.2611], ["O", 0.0793, 0.0783, 0.7621], ["Hf", 0.4109, 0.8412, 0.827], ["O", 0.2001, 0.3234, 0.8004], ["O", 0.6835, 0.0003, 0.6942], ["Hf", 0.238, 0.943, 0.8699], ["O", 0.8269, 0.6586, 0.9618], ["O", 0.5109, 0.5178, 0.9638], ["Hf", 0.0303, 0.4695, 0.7353], ["O", 0.6743, 0.8376, 0.6448], ["O", 0.0005, 0.9981, 0.6431], ["O", 0.4818, 0.3551, 0.7519], ["O", 0.5583, 0.7547, 0.7408], ["Er", 0.1189, 0.4747, 0.8191], ["O", 0.1482, 0.8311, 0.9639], ["Hf", 0.5252, 0.3271, 0.8829], ["O", 0.016, 0.8428, 0.8629], ["O", 0.9983, 0.2818, 0.7515], ["Hf", 0.5238, 0.6436, 0.8589], ["O", 0.3519, 0.1548, 0.857], ["O", 0.113, 0.5639, 0.6946], ["O", 0.7354, 0.6869, 0.8556], ["O", 0.8075, 0.1451, 0.9637], ["Hf", 0.3653, 0.7311, 0.7486], ["Hf", 0.7059, 0.1798, 0.794], ["O", 0.4923, 0.0028, 0.9641], ["O", 0.2269, 0.8399, 0.8288], ["O", 0.3431, 0.6802, 0.9634], ["Hf", 0.3095, 0.9787, 0.7182], ["O", 0.6401, 0.325, 0.6447], ["O", 0.6654, 0.9977, 0.9153], ["O", 0.7776, 0.0409, 0.7694], ["Hf", 0.221, 0.2211, 0.9329], ["O", 0.3382, 0.3648, 0.6937], ["O", 0.9365, 0.642, 0.9071], ["O", 0.152, 0.3551, 0.8581], ["O", 0.1461, 0.5987, 0.7748], ["Hf", 0.799, 0.1408, 0.7274], ["O", 0.3491, 0.6336, 0.8373], ["O", 0.8379, 0.8399, 0.9141], ["O", 0.4816, 0.8241, 0.7873], ["O", 0.2615, 0.519, 0.7313], ["Er", 0.3291, 0.7211, 0.9194], ["O", 0.1651, 0.5134, 0.9103], ["O", 0.2727, 0.879, 0.7563], ["O", 0.0048, 0.4989, 0.8579], ["O", 0.361, 0.3356, 0.9019], ["O", 0.9083, 0.2711, 0.8085], ["Hf", 0.9864, 0.1319, 0.7924], ["Hf", 0.8605, 0.018, 0.6675], ["O", 0.6409, 0.1637, 0.7511], ["Hf", 0.0184, 0.3543, 0.8906], ["O", 0.8316, 0.9254, 0.8103], ["Hf", 0.9969, 0.9434, 0.7237], ["Hf", 0.046, 0.8438, 0.9289], ["O", 0.1773, 0.3654, 0.6454], ["O", 0.333, 0.1676, 0.6439], ["O", 0.886, 0.5341, 0.7499], ["O", 0.4759, 0.4343, 0.8451], ["Hf", 0.2773, 0.5043, 0.679], ["O", 0.6739, 0.3257, 0.9639], ["Hf", 0.6687, 0.6466, 0.6756], ["Er", 0.2676, 0.3015, 0.7403], ["O", 0.5838, 0.0692, 0.8282], ["Hf", 0.6897, 0.8055, 0.7745], ["O", 0.1604, 0.8178, 0.6445], ["Hf", 0.5057, 0.8535, 0.6722], ["Hf", 0.6401, 0.0436, 0.8719], ["O", 0.8388, 0.3302, 0.7131], ["Hf", 0.6368, 0.1475, 0.9382], ["Hf", 0.9067, 0.6169, 0.8619], ["O", 0.8699, 0.8033, 0.7569], ["O", 0.9907, 0.5055, 0.9644], ["O", 0.0658, 0.0836, 0.8332], ["O", 0.841, 0.1597, 0.6433], ["O", 0.9576, 0.1024, 0.7068], ["O", 0.8898, 0.6251, 0.815], ["O", 0.3292, 0.1716, 0.9628], ["O", 0.6865, 0.8311, 0.9626], ["O", 0.1618, 0.0339, 0.9081], ["Hf", 0.8412, 0.4868, 0.9371], ["O", 0.2117, 0.0934, 0.7169], ["O", 0.656, 0.4824, 0.6989], ["Hf", 0.8509, 0.014, 0.9345], ["O", 0.5073, 0.6638, 0.9025], ["O", 0.848, 0.0952, 0.8676], ["O", 0.417, 0.8973, 0.8722], ["O", 0.5168, 0.4978, 0.6446], ["O", 0.0043, 0.0013, 0.9621], ["Hf", 0.6696, 0.4996, 0.8159], ["Hf", 0.641, 0.6499, 0.9337], ["O", 0.493, 0.1801, 0.7057], ["O", 0.4923, 0.661, 0.6863], ["O", 0.6722, 0.3478, 0.791], ["O", 0.6216, 0.8577, 0.8521], ["O", 0.7094, 0.4263, 0.856], ["O", 0.6063, 0.6303, 0.7996], ["O", 0.3791, 0.8344, 0.7072], ["O", 0.8387, 0.6632, 0.6463], ["O", 0.9943, 0.5137, 0.6427], ["O", 0.0874, 0.8199, 0.7075], ["Er", 0.0252, 0.7246, 0.7762], ["O", 0.1767, 0.3279, 0.9639], ["Hf", 0.0229, 0.6675, 0.67], ["Hf", 0.6536, 0.3582, 0.7368], ["Hf", 0.2506, 0.267, 0.8394], ["O", 0.0188, 0.188, 0.9157], ["O", 0.83, 0.3212, 0.9134], ["O", 0.3412, 0.6722, 0.6451], ["O", 0.2019, 0.8211, 0.9061], ["Hf", 0.4782, 0.2995, 0.6721], ["O", 0.4932, 0.9852, 0.6438], ["Hf", 0.8704, 0.922, 0.8526], ["O", 0.8298, 0.8284, 0.6932], ["O", 0.555, 0.1632, 0.8978], ["O", 0.6532, 0.4813, 0.9144]]}, "definitions": "The barrier for holes is the channel's valence edge less the insulator's, and that for electrons is the insulator's conduction edge less the channel's. By our own rule, the glass's valence edge passes over one filled level for every 20 anions, which in oxides usually puts it 0.2 to 0.7 eV under the highest, and with nitrogen can put it further. Its conduction edge passes over up to as many empty levels that are spread over fewer than ten atoms.", "run_times": ["r²SCAN and HSE06 on the channel's crystal in our DFT code (8 atoms): 8 s on 16 vCPUs (Intel Xeon).", "melt, quench and vibrations of the glass with PET-MAD, 6 runs (103 atoms): 1,896 to 2,025 s each on 4 vCPUs (AMD EPYC).", "r²SCAN relaxation of the glass in our DFT code, 6 runs (103 atoms): 362 to 1,810 s each on 16 vCPUs (Intel Xeon).", "levels of the glass in our DFT code, once with HSE06 and twice with dielectric-dependent PBE0, 6 runs (103 atoms): 726 to 2,652 s each on 16 vCPUs (Intel Xeon).", "melt and quench of the insulator on the channel with PET-MAD, 10 runs (283 atoms): 1,172 to 6,024 s each on 16 vCPUs (AMD EPYC).", "r²SCAN relaxation of the stack in our DFT code, 10 runs (379 atoms): 247 to 1,017 s each on 16 vCPUs (Intel Xeon)."]}